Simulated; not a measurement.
{"formula": "NiPdBi2", "space_group": "P-3m1", "property": "optical response and colour of a metal", "method": {"name": "r²SCAN", "program": "dft", "known_error": "In our tests on 21 metals, its reflectance near 633 nm missed the measured one by 4 percentage points in the median, but by 19 to 28 in copper, TiN and AuAl₂, and in an earlier test by 38 in VN."}, "notes": ["The spectrum is that of independent particles, without local fields or spin–orbit coupling. The free electrons' damping isn't calculated, but taken as 0.1 eV. The transitions between bands are smeared by 0.1 eV, and their lifetimes, which would smooth peaks and dips, are left out.", "A reflectance is a flat surface's at normal incidence, and the colour is that of its mirror reflection in daylight. They and ε are means over polarisations. The film is free-standing and has that mean ε, and the sunlight is AM1.5G. The sphere is far smaller than the wavelength, and a value for a range is a mean over photon energy.", "The lowest plasmon is taken as the first energy at which ε₁ rises through zero with an ε₂ under 2, or under 5 if that zero is sharp. The strongest peak of energy loss can lie far higher. Over 8 eV ε₁ often grazes zero, so the plasmon can be many eV wide, and another zero could have counted. Its energy hasn't been tested against measurement."], "structure": {"cell": {"a": 4.187, "c": 5.517}, "sites": [["Ni", "1a", 0, 0, 0], ["Pd", "1b", 0, 0, 0.5], ["Bi", "2d", "1/3", "2/3", 0.2295]], "relaxed_in": "r²SCAN", "starting_structure": "a guess, made by putting other elements into another crystal's structure, and relaxing or resizing it with learned potentials"}, "values": {"unscreened_plasma_energy_of_free_electrons_eV": 6.34, "least_unscreened_plasma_energy_over_polarisations_eV": 5.5, "polarisation_of_plasmon_and_onset": "across c", "lowest_plasmon_eV": 14.78, "interband_onset_eV": null, "reflectance_percent": {"450 nm": 61, "550 nm": 62, "633 nm": 63, "650 nm": 64}, "permittivity_at_633_nm": {"ε1": -9.0, "ε2": 19}, "interband_ε2": {"0.5 eV": 61, "0.75 eV": 63, "1 eV": 48, "1.25 eV": 32, "1.5 eV": 25, "2 eV": 18, "3 eV": 13, "5 eV": 5.3}, "plasmonic_quality_−ε1/ε2_at_633_nm": 0.48, "colour_CIELAB": {"L*": 83, "a*": 0, "b*": 2, "C*": 2}, "sunlight_absorbed_by_an_opaque_piece_percent": 30, "daylight_through_a_10_nm_film_percent": 22, "width_of_hyperbolic_range_eV": 0.0, "absorption_of_a_small_sphere_in_water_um2_per_um3": {"400 to 700 nm": 15, "700 to 1350 nm": 3.6}, "mean_interband_ε2_from_800_to_2500_nm": 46}, "ground_state": {"method": "r²SCAN", "program": "dft", "energy_above_hull_meV_per_atom": 30, "magnetic_order": "none"}, "notes_on_the_results": {"notes": ["The free electrons' plasma energy is 6.34 eV (6.7 across c and 5.5 along c). The plasmon is given for light polarised across c, where the crystal conducts best. With the transitions between bands, the lowest plasmon lies at 14.78 eV, where that polarisation's ε₁ rises through zero and ε₂, with the free electrons' part, is 0.96.", "For light polarised across c, the ε₂ of the transitions between bands is already over 1 at 0.3 eV, the lowest energy that is looked at, so no onset is given. A clear window, in which it stays under 1 just above the plasmon, is looked for only where the plasmon lies under 5 eV.", "At 633 nm, depending on the polarisation, it reflects 66% across c and 58% along c, a contrast of 7 points by the unrounded values.", "The absorption of a small sphere of it in water has no strong, clear peak between 0.5 and 5 eV, but rises to 100 μm² per μm³ by 5 eV. The sphere's plasmon needs ε₁ near −3.5 and a small ε₂."]}, "run_times": {"this_property": ["r²SCAN single point with independent-particle optics (4 atoms, 864 k-points, 69 bands, k·p interpolation between the k-points): 69 s on 4 vCPUs (AMD EPYC)."]}}